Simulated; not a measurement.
{"formula": "Li2InVF6", "space_group": "P1", "property": "magnetic ordering temperature, exchange couplings and magnons", "method": {"name": "r²SCAN+U (U = 1 eV on V) fit to collinear orders' energies, with a classical Monte Carlo", "program": "The DFT code and UppASD 6.0.2", "known_error": "On oxides and fluorides with a U it was mostly too low, and came within a quarter of the measured ordering temperature for 7 of 9 in our first test but only 1 of 11 in a second, where it gave 0.1 to 2 times the measured one, and it was far too high for a ferromagnetic iodide."}, "notes": ["These values belong to the calculated collinear order, which may well not be the real one, and another order would have others.", "The couplings are from the energies of collinear orders, with the relaxed crystal held. 20 runs were made, in cells of up to 40 atoms. The k-meshes have 16 to 36 points.", "The Curie–Weiss temperature is much rougher than an ordering temperature, and can have the wrong sign where couplings compete.", "A coupling's neighbours are the number of such pairs that an atom of its first site has, on average.", "With the same couplings, quantum spins S would have mean-field and Curie–Weiss temperatures (S + 1)/S times as large as these classical ones.", "With a U the couplings and magnons may still be too strong. Classical spins order too low, which can hide that in the temperature.", "The remaining notes are on the crystal's structure and ground state.", "In our tests on five chlorides and bromides, the gap in r²SCAN with a U was up to 1.5 eV too narrow. We have tested no fluoride, whose gap may be several eV too narrow.", "r²SCAN+U can choose the wrong magnetic order, or give one to a crystal that really has none."], "caution": "The crystal's structure or ground state is in some doubt; see the notes after the results.", "structure": {"cell": {"a": 5.314, "b": 5.733, "c": 5.793, "alpha": 63.49, "beta": 63.16, "gamma": 84.27}, "sites": [["Li", "1a", 0, 0, 0], ["Li", "1a", 0.2427, 0.4243, 0.1031], ["In", "1a", 0.2786, 0.7545, 0.4369], ["V", "1a", 0.5954, 0.1241, 0.5992], ["F", "1a", 0.3035, 0.2711, 0.8568], ["F", "1a", 0.3097, 0.8054, 0.8676], ["F", "1a", 0.3927, 0.2195, 0.366], ["F", "1a", 0.7642, -0.0019, 0.853], ["F", "1a", 0.8341, 0.9366, 0.3783], ["F", "1a", 0.8593, 0.4281, 0.3368]], "relaxed_in": "r²SCAN+U (U = 1 eV on V)", "starting_structure": "a calculated one from the Alexandria database"}, "values": {"curie_temperature_K": 0.18, "mean_field_temperature_K": 0.29, "curie_weiss_temperature_K": 0.29, "model_keeps_the_order": true, "magnon_bandwidth_meV": 0.18, "spin_wave_stiffness_meV_Å2": 0.21, "exchange_stiffness_pJ_per_m": 0.0, "mean_spins_with_what_they_induce_μB": {"V": 2.0}, "chief_couplings": [{"pair": "V–V", "distance_Å": 5.31, "neighbours": 2, "J_meV": 0.02}, {"pair": "V–V", "distance_Å": 5.73, "neighbours": 2, "J_meV": 0.0}, {"pair": "V–V", "distance_Å": 5.79, "neighbours": 2, "J_meV": -0.01}, {"pair": "V–V", "distance_Å": 5.83, "neighbours": 2, "J_meV": 0.02}, {"pair": "V–V", "distance_Å": 6.06, "neighbours": 2, "J_meV": 0.0}, {"pair": "V–V", "distance_Å": 6.58, "neighbours": 2, "J_meV": 0.0}, {"pair": "V–V", "distance_Å": 7.42, "neighbours": 2, "J_meV": 0.01}]}, "ground_state": {"method": "r²SCAN+U", "program": "dft", "energy_above_hull_meV_per_atom": 72, "magnetic_order": "ferromagnetic", "kind_of_order_is_decided_in_this_method": false}, "notes_on_the_results": {"notes": ["They are fitted to E = −Σ J e·e over pairs of unit vectors, so a positive J favours parallel spins. There are 7 couplings, out to 7.4 Å, which take in those of longer bonds. The fit misses the energies by 0.00 meV per spin, where those energies span 0.09 meV per spin.", "All of one atom's couplings add up to: V +0.08 meV.", "In the model this order is stable against every small turn, so no spiral, canting or other order lies lower.", "The magnons are from linear spin-wave theory without anisotropy. Their stiffness is the geometric mean of three principal values that run from 0.05 to 1.1 meV Å².", "The remaining notes are on the crystal's structure and ground state.", "The magnetic order is undecided, since the lowest states are too close to rank with confidence.", "The gap depends on the order: in r²SCAN+U and on the same k-points, another state, with opposed spins and no net moment, has a gap that is 0.08 eV wider."]}, "run_times": {"this_property": ["r²SCAN+U single point, 20 runs (spin-polarised): from 10 s (20 atoms, 36 k-points) to 54 s (40 atoms, 20 k-points) on 16 vCPUs (Intel Xeon), summing to 7.2 min.", "UppASD, classical Heisenberg Monte Carlo temperature scan with the model's ground state and spin waves (1 spin and 7 couplings per cell, supercells of some thousands of spins): 15 s on 16 vCPUs (Intel Xeon).", "Together these used 2.0 vCPU-hours."]}}